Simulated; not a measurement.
{"formula": "CsRb2Bi2Br9", "space_group": "P-3m1", "property": "refractive index and optical absorption", "method": {"name": "r²SCAN with spin–orbit coupling, by independent particles, with the shift that would give HSE06's gap without the coupling, and without excitons, local fields or phonons", "program": "dft", "known_error": "In our tests it missed 15 measured gaps of compounds of Tl, Pb or Bi by 0.4 eV on average, mostly too low, and eight refractive indices were 4% too high."}, "notes": ["Each transition is smeared by 0.1 eV, which limits how well an onset is placed.", "The remaining notes are on the crystal's structure and ground state.", "Without spin–orbit coupling, the gap in r²SCAN+rVV10 of a compound of Pb, Bi or Po can be far wider than the real one, as it is in PbTe and Bi₂Te₃.", "With spin–orbit coupling a gap in r²SCAN+rVV10 is usually too narrow, so it needn't be nearer the real one than the gap without."], "structure": {"cell": {"a": 7.851, "c": 9.748}, "sites": [["Cs", "1a", 0, 0, 0], ["Rb", "2d", "1/3", "2/3", 0.3436], ["Bi", "2d", "1/3", "2/3", 0.806], ["Br", "3e", 0.5, 0, 0], ["Br", "6i", 0.1637, 0.8363, 0.6562]], "relaxed_in": "r²SCAN+rVV10", "starting_structure": "a calculated one, made by putting other elements into a structure from the Materials Project or the Crystallography Open Database and relaxing it with the learned potential PET-OMat"}, "values": {"refractive_index_at_long_wavelengths": 2.12, "electronic_permittivity": 4.49, "refractive_index_at_589_nm": 2.37, "refractive_index_at_589_nm_by_polarisation": {"across c": 2.36, "along c": 2.39}, "birefringence_at_long_wavelengths": 0.012, "birefringence_at_589_nm": 0.032, "abbe_number": null, "onset_of_direct_absorption_at_1_per_μm_eV": 2.39, "onset_above_band_gap_eV": 0.17, "onset_of_direct_absorption_at_10_per_μm_eV": 2.61, "direct_absorption_at_589_nm_per_μm": 0, "efficiency_of_an_ideal_solar_cell_0.5_μm_thick_by_direct_absorption_percent": 13.4}, "ground_state": {"method": "r²SCAN+rVV10", "program": "dft", "energy_above_hull_meV_per_atom": 18, "magnetic_order": "none"}, "notes_on_the_results": {"notes": ["Every transition is moved up by 0.34 eV, which without the coupling would make the least direct gap 3.11 eV, as in HSE06. The coupling narrows r²SCAN's least direct gap by 0.73 eV, to 2.05 eV, which the shift makes 2.39 eV. It narrows r²SCAN's band gap by 0.88 eV, and the same change turns the 3.10 eV in HSE06 into 2.22 eV.", "All polarisations reach 1 per μm together, at 2.39 eV.", "Up to 9 eV, the mean ε₂, smoothed by 0.1 eV, has peaks of 3.1 at 3.1 eV, 4.6 at 4.3 eV and 4.3 at 8.6 eV.", "The mean index rises by 0.4067 from 656 to 486 nm, for an Abbe number of 3.4, which doesn't count, since the crystal absorbs at or near those wavelengths.", "Sunlight (AM1.5G) offers 10.3 mA/cm² above the band gap of 2.22 eV, of which a film 500 nm thick on a mirror, with no reflection at its front, absorbs 7.6 by direct transitions. With only the radiative loss of a perfect absorber with that gap, a film's efficiency would be 13.4%.", "Without the coupling, by the same functional and shift, absorption would reach 1 per μm at 3.17 eV, which is 0.07 eV above its band gap of 3.10 eV; the spread between polarisations would be 0.24 eV; the index at 589 nm would be 2.19; the Abbe number would be 9.7; a film's efficiency would be 2.9%.", "The remaining notes are on the crystal's structure and ground state.", "The crystal's relaxation began in space group P321 with 14 atoms in the primitive cell, and ended within 0.03 Å of the higher symmetry of space group P-3m1."]}, "run_times": {"this_property": ["r²SCAN single point, 2 runs (14 atoms): 15 s (18 k-points) and 28 s (100 k-points) on 4 vCPUs (Intel Xeon).", "r²SCAN single point with band energies (14 atoms, 18 k-points, bands at 45 k-points): 18 s on 16 vCPUs (Intel Xeon).", "r²SCAN single point with band energies (14 atoms, 18 k-points, bands at 15 k-points): 31 s on 4 vCPUs (Intel Xeon).", "HSE06 single point with band energies (14 atoms, 18 k-points, bands at 4 k-points): 45 s on 16 vCPUs (AMD EPYC).", "r²SCAN+SOC single point with band energies (14 atoms, 18 k-points, with a search for the band edges over many further k-points): 23 s on 16 vCPUs (Intel Xeon).", "r²SCAN+SOC single point with independent-particle optics (14 atoms, 4×4×4 k-mesh, 12×12×12 k-mesh for the optics, 296 bands): 33 min on 16 vCPUs (Intel Xeon).", "r²SCAN single point with independent-particle optics (14 atoms, 4×4×4 k-mesh, 12×12×12 k-mesh for the optics, 148 bands): 2.6 min on 16 vCPUs (Intel Xeon).", "r²SCAN single point with independent-particle optics (14 atoms, 36 k-points, 148 bands, k·p interpolation between the k-points): 69 s on 4 vCPUs (Intel Xeon).", "Together these used 10 vCPU-hours."]}}